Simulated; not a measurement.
{"formula": "AuGaGe", "space_group": "P6_3mc", "property": "Mössbauer parameters", "of": {"nucleus": "197Au"}, "method": {"name": "r²SCAN", "program": "dft", "known_error": "Those of linear gold(I) were 11 to 38% too small, and those of square-planar gold(III) up to 1.9 mm/s off, most of all where the measured one is near zero."}, "notes": ["Spin–orbit coupling is left out, which can move the gradients at and beside Au. In our tests it moved some heavy elements' by next to nothing, and Bi's in Bi₂Se₃ by over half.", "The line was fitted to shifts from −1.47 to +2.45 mm/s, so one outside that range may be further off."], "values": {"sites": {"Au": {"isomer_shift_mm_per_s": null, "quadrupole_splitting_mm_per_s": 4.23, "Vzz_1e21_V_per_m2": 39.9, "asymmetry": 0, "Vzz_axis": "along c"}}}, "structure": {"cell": {"a": 4.406, "c": 7.471}, "sites": [["Au", "2a", 0, 0, 0], ["Ga", "2b", "1/3", "2/3", 0.0893], ["Ge", "2b", "1/3", "2/3", 0.4214]], "relaxed_in": "r²SCAN", "starting_structure": "a calculated one from the Alexandria database"}, "ground_state": {"method": "r²SCAN", "program": "dft", "energy_above_hull_meV_per_atom": 93, "magnetic_order": "none"}, "notes_on_the_results": {"notes": ["The parameters are for atoms at rest. Velocities are for the γ ray of 77.3 keV. The splitting has the sign of eQVzz, for the ground level's tabulated quadrupole moment Q of +547 mb (Stone, IAEA, INDC(NDS)-0833, 2021).", "At Au the isomer shift comes out as +3.54 mm/s.", "By Löwdin's projections in the DFT code, Au's d orbitals hold 9.58 electrons, and dxy + dx²−y² − (dxz + dyz)/2 − dz² is −0.18, with z along the axis of Vzz. These counts move charge from anions to cations, so they compare only between sites with like neighbours, and to about 0.03 electron. A positive imbalance makes Vzz more positive, but uneven p orbitals, which aren't counted, often outweigh it.", "The isomer shift is against a source in Pt, from the density at the nucleus by a straight line that is fitted to the measured shifts of 12 sites. It misses those by nearly a fifth of their range, so the shift isn't given as a value."]}, "run_times": {"this_property": ["r²SCAN single point with electric field gradients (6 atoms, 3,971 k-points): 28 s on 4 vCPUs (Intel Xeon).", "r²SCAN single point with electric field gradients on a coarser k-mesh as a check (6 atoms, 2,025 k-points): 20 s on 4 vCPUs (Intel Xeon).", "r²SCAN single point (6 atoms, 847 k-points): 11 s on 4 vCPUs (AMD EPYC).", "Together these used 3.9 vCPU-minutes."]}}